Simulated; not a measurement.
{"formula": "SrCa14Y", "space_group": "Amm2", "property": "orbital make-up of the electronic states", "method": {"name": "r²SCAN, with Löwdin's projections of the states", "program": "our DFT code", "known_error": "In our tests on 61 crystals, our DFT code and VASP agreed within 0.05 eV on a centre and 1 point on a share nine times in ten, but another choice of orbitals often changes a share by 10 to 60% of itself, and typically moves a centre by 0.1 eV, or by 0.3 for an early metal's d and 0.7 for a metal's p."}, "notes": ["Our DFT code projects the states on free atoms' orbitals, made orthogonal by Löwdin's method, and our own script averages over energy, so counts and shares are approximate.", "A shell's centre is the mean energy of the middle 80% of its filled states, over all its element's atoms, and its marks are the means around their 10% and 90% points. Its count includes its share of the bonds, so a formally empty shell has one too.", "Energies are from the Fermi level, and states are counted down to −17 eV. A shell may have gaps between its marks, so its centre is a mean and needn't be a level. Weight in a distant band can pull a mark far out, and the centre too.", "Densities of states are of both spins, and are converged to about 5%, except beside narrow peaks and in dips. Those at the Fermi level are averaged over about 0.1 eV, so beside a steep edge they take in its tail.", "The rest of the states lies in shells that aren't named, such as most elements' outer s, or in no orbital, as between the atoms. Most metals' empty p shells aren't projected on, so their neighbours' counts and shares take in part of that weight.", "The empty d shells of Sr and Ca are projected on for the shares, and not for the counts.", "The d shells of Sr, Ca and Y are wide enough to take in part of the neighbours' states, so their weight in the filled states and at the Fermi level can be too high.", "The remaining notes are on the crystal's structure and ground state.", "r²SCAN can give a metal moments that are too large, or that the real one lacks, and can choose the wrong order."], "caution": "The crystal's structure or ground state is in some doubt; see the notes after the results.", "values": {"filled_shells": {"Y 4d": {"electrons_per_atom": 2.3, "centre_eV": -0.62, "lower_mark_eV": -1.5, "upper_mark_eV": -0.1}}, "states_at_the_fermi_level_per_eV_per_atom": 0.76, "mean_states_per_eV_per_atom_in_ranges_from_the_fermi_level": {"−1.5 to 0 eV": 0.81, "−0.3 to 0 eV": 0.87, "0 to 0.3 eV": 1.15, "0 to 1.5 eV": 1.41}, "shares_at_the_fermi_level_percent": {"Ca 3d": 59, "Y 4d": 12, "Sr 4d": 6, "the rest": 24}, "states_at_the_fermi_level_per_eV_per_atom_of_its_element": {"Sr 4d": 0.67, "Ca 3d": 0.51, "Y 4d": 1.42}}, "structure": {"cell": {"a": 12.897, "b": 7.872, "c": 13.6}, "sites": [["Sr", "2a", 0, 0, 0], ["Ca", "2b", 0.5, 0, 0.1671], ["Ca", "2b", 0.5, 0, 0.6663], ["Ca", "4c", 0.2447, 0, 0.336], ["Ca", "4c", 0.2521, 0, 0.8329], ["Ca", "4d", 0, 0.2483, 0.7506], ["Ca", "4e", 0.5, 0.2487, 0.4166], ["Ca", "8f", 0.2488, 0.2453, 0.5831], ["Y", "2a", 0, 0, 0.5016]], "relaxed_in": "r²SCAN", "starting_structure": "a calculated one from the Alexandria database"}, "ground_state": {"method": "r²SCAN", "program": "our DFT code", "energy_above_hull_meV_per_atom": 30, "magnetic_order": "antiferromagnetic"}, "notes_on_the_results": {"notes": ["Within 1.5 eV of the Fermi level the density of states, per eV and atom and averaged over about 0.1 eV, is highest (2.31) at the upper end of that range. Within 1.5 eV of the Fermi level it is lowest (0.61) at the lower end of that range.", "The remaining notes are on the crystal's structure and ground state.", "In its magnetic order, a distortion shifts atoms by up to 0.07 Å, which is averaged out in the structure that is given."]}, "run_times": {"this_property": ["Our DFT code, r²SCAN single point with density of states, with its SCF unconverged, 2 runs (64 atoms, 75 k-points, 300-point k-mesh for the density of states, spin-polarised): 41 to 43 min each on 32 vCPUs (AMD EPYC).", "Our DFT code, r²SCAN single point with density of states, 2 runs (64 atoms, 75 k-points, 300-point k-mesh for the density of states, spin-polarised): 3.8 to 4.6 h each on 32 vCPUs (Intel Xeon).", "Together these used 314 vCPU-hours.", "Of these, the runs added for the analysis of the shells (methods run: r²SCAN) used 169 vCPU-hours.", "Of these, the runs added for the analysis of the Fermi level (methods run: r²SCAN) used 144 vCPU-hours.", "A calculation may also rest on runs that weren't added for it."]}}